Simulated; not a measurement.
{"formula": "La6Pd5Ag", "space_group": "Immm", "property": "plasma frequency and Fermi velocity", "method": {"name": "r²SCAN", "program": "The DFT code and BoltzTraP2 26.3.1", "known_error": "In our tests on 28 metals, its plasma frequencies missed the measured ones by 13% in the median and were mostly too high, most of all in the magnets Fe and FeSn, at 1.7 and 2.6 times the measured."}, "notes": ["BoltzTraP2 interpolated the bands from 6084 irreducible k-points. The sums over the Fermi surface are at 300 K, without spin–orbit coupling. The plasma frequency is Drude's, unscreened. All electrons are taken to have one mean free path λ, which isn't calculated. Correlations that make electrons heavier are left out."], "structure": {"cell": {"a": 5.194, "b": 7.404, "c": 15.666}, "sites": [["La", "4g", 0, 0.2407, 0], ["La", "8l", 0, 0.2544, 0.3272], ["Pd", "2b", 0, 0.5, 0.5], ["Pd", "4i", 0, 0, 0.1654], ["Pd", "4j", 0.5, 0, 0.347], ["Ag", "2c", 0.5, 0.5, 0]], "relaxed_in": "r²SCAN", "starting_structure": "a calculated one from the Alexandria database"}, "values": {"plasma_frequency_eV": 4.54, "rms_fermi_velocity_1e5_m_per_s": 4.78, "resistivity_times_mean_free_path_1e-16_ohm_m2": 12.2, "lowest_plasma_frequency_eV": 4.15, "highest_plasma_frequency_eV": 4.76, "resistivity_times_mean_free_path_along_best_axis_1e-16_ohm_m2": 11.3, "resistivity_times_mean_free_path_along_worst_axis_1e-16_ohm_m2": 14.3}, "ground_state": {"method": "r²SCAN", "program": "dft", "energy_above_hull_meV_per_atom": 69, "magnetic_order": "none"}, "notes_on_the_results": {"notes": ["The plasma frequency is 4.76 eV along b, 4.67 along a and 4.15 along c, with a root mean square of 4.54. On their own k-mesh, these sums have 0.86 states per eV and atom at the Fermi level.", "The resistivity times λ is 11.3 × 10⁻¹⁶ Ω m² along b, 11.4 along a and 14.3 along c, with a harmonic mean of 12.2."]}, "run_times": {"this_property": ["r²SCAN single point with band energies, 19 runs (12 atoms, 144 k-points): from 17 s (bands at 50 k-points) to 2.4 min (bands at 869 k-points) on 16 vCPUs (Intel Xeon), summing to 25 min.", "BoltzTraP2, band interpolation and Boltzmann transport, 5 runs (12 atoms): from 4 s (9 bands, 50 irreducible k-points) to 28 s (9 bands, 2,236 irreducible k-points) on 4 vCPUs (AMD EPYC), summing to 51 s.", "BoltzTraP2, band interpolation and Boltzmann transport (12 atoms, 9 bands, 6,084 irreducible k-points): 4.2 min on 32 vCPUs (AMD EPYC).", "Together these used 9.1 vCPU-hours."]}}